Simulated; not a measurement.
{"series": "Quadrupole couplings: oxygen vacancies in amorphous In–Ga–Zn oxides with In:Zn = 3:1", "what_changes": "Ga's share of the cations, and the rate of cooling where the members' names differ in it", "about": "These values are gathered from the members' own records, and the series may have further members that aren't given here. A pair of members is compared in the methods that have both. The methods disagree on it if two put it in opposite orders, each by more than any stated margin, and it's otherwise too close to tell if one is within that margin. Signs are counted likewise. A percentage is null where the mean size is within the margin. Agreement between methods doesn't show that they're right.", "quantities": [{"quantity": "the mean over a film of the size of ¹¹⁵In's C_Q at a metal with a share of the trapped electrons at charge 0, in MHz", "methods_and_checks": ["Plane-wave PAW DFT in VASP 6.6.1, with the potentials In_d, Ga_d_GW, Zn, O and H, at 450 eV, in a periodic amorphous cell of about 72 metal atoms, made self-consistent at the one k-point (¼, ¼, ¼). Each run begins with a rough one in PBEsol, which in a charged cell gives a BRMIX warning, as it starts from neutral atoms. Every run is a single point at a structure that r²SCAN relaxed in our DFT code, in a cell that a learned potential had quenched. A defect's structure is a minimum from a search about one site. It needn't be the lowest there, nor its charge the stable one. The cell has one defect for about 100 O, and a uniform background cancels any charge. Its O are matched to the perfect film's by the least movement, which also names any vacant site, and a distance from the defect is from the nearest of that site and its H. r²SCAN and LAK are meta-GGAs, and HSE06 is a screened hybrid. A quadrupole coupling, as NMR sees it, is C_Q = eQV_zz/h, where V_zz is the largest principal value in size of the electric field gradient at the nucleus, with the atoms at rest and no spin. η is that tensor's asymmetry, from 0 to 1, and near 1 the sign of C_Q means little. Q is 2.85783 for ²H, −25.58 for ¹⁷O, 772 for ¹¹⁵In, 107 for ⁷¹Ga and 122 for ⁶⁷Zn, in mb (Pyykkö, Mol. Phys. 116, 1328, 2018), the last good to 8%. The cores are frozen, so their polarisation is left out. The atoms described are any H, any hydroxyl's O, the nearest metal to any H on metal and, where electrons are trapped, the nearby metal or pair of metals whose spheres gain most s electrons in r²SCAN. Beside an H, those must also match the metals that hold the electrons in our DFT code. If that leaves no O or no metal, the most changed one is added, which is that within 4 Å whose 1s level the defect moves most, up or down. In, Ga and Zn count as bonded to O within 2.65, 2.35 and 2.5 Å, and to H within 2.45, 2.2 and 2.25, and H to O within 1.3. Against PySCF's r²SCAN with all electrons in 11 small molecules, the gradients at In, Ga and Zn were on average 10 to 12% too small with the usual potentials, and 2 to 4% with semicore ones, which free the next s and p shells. With either they were about 4% too small at O, and 3% too large at H. In four cells of amorphous InGaZnO₄, semicore potentials raised In's by 10%, Ga's by 9% and Zn's by 4%. No value here is corrected for that. In five defects' cells with the usual potentials, a cutoff of 600 eV or four k-points moved an element's in r²SCAN by under 1% on average. No larger cell was tried, and no second code has repeated a film. Against seven measured couplings of Zn, Ga and O in crystalline oxides and hydroxides, r²SCAN's median miss was 20%, which misses our bar of 15%, LAK's 20% and HSE06's 18%. r²SCAN's were 20 to 26% too small at three Ga, 43% at the one Zn, and up to 17% too large at three O. With semicore potentials, which we tried afterwards, its median miss was 18%. We found none at In or H, or in a film. Sites with no such form, which can be most of them, give no value. Two sites that lead to one form count once, and a quantity is over those that have it in all its methods. The methods share their atoms, so they can agree on a difference that is only the sample's scatter."], "members": [{"member": "In:Ga:Zn = 3:1:1, cooled at 10 K/ps", "note": "Over 39 values, with a standard error of about 16. In 9, the form is shallow in r²SCAN, and may ionise in a larger cell. In 1, the form lies over another that a wider search found at its site. In 7, the form leaves a lasting rearrangement of the film. In 2, the form relaxes to another structure in HSE06.", "r²SCAN": 227.0, "LAK": 232.0, "HSE06": 242.0}, {"member": "In:Ga:Zn = 3:2:1, cooled at 10 K/ps", "note": "Over 28 values, with a standard error of about 15. In 4, the form relaxes to another structure in HSE06. In 5, the form is shallow in r²SCAN, and may ionise in a larger cell. In 1, the form leaves a lasting rearrangement of the film.", "r²SCAN": 216.0, "LAK": 224.0, "HSE06": 231.0}], "agreement": {"margin": 22.0, "all methods": {"on_each_member's_sign": {"agree": 2, "disagree": 0}, "on_each_pair's_order": {"agree": 0, "disagree": 0, "too_close_to_tell": 1}}, "LAK against r²SCAN": {"on_each_member's_sign": {"agree": 2, "disagree": 0}, "on_each_pair's_order": {"agree": 0, "disagree": 0, "too_close_to_tell": 1}, "mean_difference": 6.5, "mean_absolute_difference_as_percent_of_the_mean_size": 2.9, "mean_absolute_difference_in_changes_between_members_as_percent_of_their_mean_size": null}, "HSE06 against r²SCAN": {"on_each_member's_sign": {"agree": 2, "disagree": 0}, "on_each_pair's_order": {"agree": 0, "disagree": 0, "too_close_to_tell": 1}, "mean_difference": 15.0, "mean_absolute_difference_as_percent_of_the_mean_size": 6.8, "mean_absolute_difference_in_changes_between_members_as_percent_of_their_mean_size": null}}}, {"quantity": "the mean over a film of the size of ¹¹⁵In's C_Q at the most changed metal within 4 Å at charge +2, in MHz", "methods_and_checks": ["Plane-wave PAW DFT in VASP 6.6.1, with the potentials In_d, Ga_d_GW, Zn, O and H, at 450 eV, in a periodic amorphous cell of about 72 metal atoms, made self-consistent at the one k-point (¼, ¼, ¼). Each run begins with a rough one in PBEsol, which in a charged cell gives a BRMIX warning, as it starts from neutral atoms. Every run is a single point at a structure that r²SCAN relaxed in our DFT code, in a cell that a learned potential had quenched. A defect's structure is a minimum from a search about one site. It needn't be the lowest there, nor its charge the stable one. The cell has one defect for about 100 O, and a uniform background cancels any charge. Its O are matched to the perfect film's by the least movement, which also names any vacant site, and a distance from the defect is from the nearest of that site and its H. r²SCAN and LAK are meta-GGAs, and HSE06 is a screened hybrid. A quadrupole coupling, as NMR sees it, is C_Q = eQV_zz/h, where V_zz is the largest principal value in size of the electric field gradient at the nucleus, with the atoms at rest and no spin. η is that tensor's asymmetry, from 0 to 1, and near 1 the sign of C_Q means little. Q is 2.85783 for ²H, −25.58 for ¹⁷O, 772 for ¹¹⁵In, 107 for ⁷¹Ga and 122 for ⁶⁷Zn, in mb (Pyykkö, Mol. Phys. 116, 1328, 2018), the last good to 8%. The cores are frozen, so their polarisation is left out. The atoms described are any H, any hydroxyl's O, the nearest metal to any H on metal and, where electrons are trapped, the nearby metal or pair of metals whose spheres gain most s electrons in r²SCAN. Beside an H, those must also match the metals that hold the electrons in our DFT code. If that leaves no O or no metal, the most changed one is added, which is that within 4 Å whose 1s level the defect moves most, up or down. In, Ga and Zn count as bonded to O within 2.65, 2.35 and 2.5 Å, and to H within 2.45, 2.2 and 2.25, and H to O within 1.3. Against PySCF's r²SCAN with all electrons in 11 small molecules, the gradients at In, Ga and Zn were on average 10 to 12% too small with the usual potentials, and 2 to 4% with semicore ones, which free the next s and p shells. With either they were about 4% too small at O, and 3% too large at H. In four cells of amorphous InGaZnO₄, semicore potentials raised In's by 10%, Ga's by 9% and Zn's by 4%. No value here is corrected for that. In five defects' cells with the usual potentials, a cutoff of 600 eV or four k-points moved an element's in r²SCAN by under 1% on average. No larger cell was tried, and no second code has repeated a film. Against seven measured couplings of Zn, Ga and O in crystalline oxides and hydroxides, r²SCAN's median miss was 20%, which misses our bar of 15%, LAK's 20% and HSE06's 18%. r²SCAN's were 20 to 26% too small at three Ga, 43% at the one Zn, and up to 17% too large at three O. With semicore potentials, which we tried afterwards, its median miss was 18%. We found none at In or H, or in a film. Sites with no such form, which can be most of them, give no value. Two sites that lead to one form count once, and a quantity is over those that have it in all its methods. The methods share their atoms, so they can agree on a difference that is only the sample's scatter."], "members": [{"member": "In:Ga:Zn = 3:1:1, cooled at 10 K/ps", "note": "Over 23 values, with a standard error of about 25. In 8, the form leaves a lasting rearrangement of the film. In 1, the form relaxes to another structure in HSE06. In 5, the form lies over another that a wider search found at its site.", "r²SCAN": 292.0, "LAK": 288.0, "HSE06": 310.0}, {"member": "In:Ga:Zn = 3:2:1, cooled at 10 K/ps", "note": "Over 18 values, with a standard error of about 12. In 3, the form lies over another that a wider search found at its site. In 2, the form leaves a lasting rearrangement of the film. In 1, the form relaxes to another structure in HSE06.", "r²SCAN": 260.0, "LAK": 257.0, "HSE06": 277.0}], "agreement": {"margin": 36.0, "all methods": {"on_each_member's_sign": {"agree": 2, "disagree": 0}, "on_each_pair's_order": {"agree": 0, "disagree": 0, "too_close_to_tell": 1}}, "LAK against r²SCAN": {"on_each_member's_sign": {"agree": 2, "disagree": 0}, "on_each_pair's_order": {"agree": 0, "disagree": 0, "too_close_to_tell": 1}, "mean_difference": -3.5, "mean_absolute_difference_as_percent_of_the_mean_size": 1.3, "mean_absolute_difference_in_changes_between_members_as_percent_of_their_mean_size": null}, "HSE06 against r²SCAN": {"on_each_member's_sign": {"agree": 2, "disagree": 0}, "on_each_pair's_order": {"agree": 0, "disagree": 0, "too_close_to_tell": 1}, "mean_difference": 17.5, "mean_absolute_difference_as_percent_of_the_mean_size": 6.3, "mean_absolute_difference_in_changes_between_members_as_percent_of_their_mean_size": null}}}, {"quantity": "the mean over a film of the size of ¹⁷O's C_Q at the most changed O within 4 Å at charge +2, in MHz", "methods_and_checks": ["Plane-wave PAW DFT in VASP 6.6.1, with the potentials In_d, Ga_d_GW, Zn, O and H, at 450 eV, in a periodic amorphous cell of about 72 metal atoms, made self-consistent at the one k-point (¼, ¼, ¼). Each run begins with a rough one in PBEsol, which in a charged cell gives a BRMIX warning, as it starts from neutral atoms. Every run is a single point at a structure that r²SCAN relaxed in our DFT code, in a cell that a learned potential had quenched. A defect's structure is a minimum from a search about one site. It needn't be the lowest there, nor its charge the stable one. The cell has one defect for about 100 O, and a uniform background cancels any charge. Its O are matched to the perfect film's by the least movement, which also names any vacant site, and a distance from the defect is from the nearest of that site and its H. r²SCAN and LAK are meta-GGAs, and HSE06 is a screened hybrid. A quadrupole coupling, as NMR sees it, is C_Q = eQV_zz/h, where V_zz is the largest principal value in size of the electric field gradient at the nucleus, with the atoms at rest and no spin. η is that tensor's asymmetry, from 0 to 1, and near 1 the sign of C_Q means little. Q is 2.85783 for ²H, −25.58 for ¹⁷O, 772 for ¹¹⁵In, 107 for ⁷¹Ga and 122 for ⁶⁷Zn, in mb (Pyykkö, Mol. Phys. 116, 1328, 2018), the last good to 8%. The cores are frozen, so their polarisation is left out. The atoms described are any H, any hydroxyl's O, the nearest metal to any H on metal and, where electrons are trapped, the nearby metal or pair of metals whose spheres gain most s electrons in r²SCAN. Beside an H, those must also match the metals that hold the electrons in our DFT code. If that leaves no O or no metal, the most changed one is added, which is that within 4 Å whose 1s level the defect moves most, up or down. In, Ga and Zn count as bonded to O within 2.65, 2.35 and 2.5 Å, and to H within 2.45, 2.2 and 2.25, and H to O within 1.3. Against PySCF's r²SCAN with all electrons in 11 small molecules, the gradients at In, Ga and Zn were on average 10 to 12% too small with the usual potentials, and 2 to 4% with semicore ones, which free the next s and p shells. With either they were about 4% too small at O, and 3% too large at H. In four cells of amorphous InGaZnO₄, semicore potentials raised In's by 10%, Ga's by 9% and Zn's by 4%. No value here is corrected for that. In five defects' cells with the usual potentials, a cutoff of 600 eV or four k-points moved an element's in r²SCAN by under 1% on average. No larger cell was tried, and no second code has repeated a film. Against seven measured couplings of Zn, Ga and O in crystalline oxides and hydroxides, r²SCAN's median miss was 20%, which misses our bar of 15%, LAK's 20% and HSE06's 18%. r²SCAN's were 20 to 26% too small at three Ga, 43% at the one Zn, and up to 17% too large at three O. With semicore potentials, which we tried afterwards, its median miss was 18%. We found none at In or H, or in a film. Sites with no such form, which can be most of them, give no value. Two sites that lead to one form count once, and a quantity is over those that have it in all its methods. The methods share their atoms, so they can agree on a difference that is only the sample's scatter."], "members": [{"member": "In:Ga:Zn = 3:1:1, cooled at 10 K/ps", "note": "Over 34 values, with a standard error of about 0.25. In 10, the form leaves a lasting rearrangement of the film. In 1, the form relaxes to another structure in HSE06. In 5, the form lies over another that a wider search found at its site.", "r²SCAN": 3.56, "LAK": 3.34, "HSE06": 3.72}, {"member": "In:Ga:Zn = 3:2:1, cooled at 10 K/ps", "note": "Over 36 values, with a standard error of about 0.22. In 7, the form lies over another that a wider search found at its site. In 11, the form leaves a lasting rearrangement of the film. In 1, the form relaxes to another structure in HSE06.", "r²SCAN": 3.92, "LAK": 3.69, "HSE06": 4.09}], "agreement": {"margin": 0.35, "all methods": {"on_each_member's_sign": {"agree": 2, "disagree": 0}, "on_each_pair's_order": {"agree": 0, "disagree": 0, "too_close_to_tell": 1}}, "LAK against r²SCAN": {"on_each_member's_sign": {"agree": 2, "disagree": 0}, "on_each_pair's_order": {"agree": 0, "disagree": 0, "too_close_to_tell": 1}, "mean_difference": -0.225, "mean_absolute_difference_as_percent_of_the_mean_size": 6.0, "mean_absolute_difference_in_changes_between_members_as_percent_of_their_mean_size": 2.8}, "HSE06 against r²SCAN": {"on_each_member's_sign": {"agree": 2, "disagree": 0}, "on_each_pair's_order": {"agree": 1, "disagree": 0}, "mean_difference": 0.165, "mean_absolute_difference_as_percent_of_the_mean_size": 4.4, "mean_absolute_difference_in_changes_between_members_as_percent_of_their_mean_size": 2.8}}}, {"quantity": "the mean over a film of the size of ¹⁷O's C_Q at the most changed O within 4 Å at charge 0, in MHz", "methods_and_checks": ["Plane-wave PAW DFT in VASP 6.6.1, with the potentials In_d, Ga_d_GW, Zn, O and H, at 450 eV, in a periodic amorphous cell of about 72 metal atoms, made self-consistent at the one k-point (¼, ¼, ¼). Each run begins with a rough one in PBEsol, which in a charged cell gives a BRMIX warning, as it starts from neutral atoms. Every run is a single point at a structure that r²SCAN relaxed in our DFT code, in a cell that a learned potential had quenched. A defect's structure is a minimum from a search about one site. It needn't be the lowest there, nor its charge the stable one. The cell has one defect for about 100 O, and a uniform background cancels any charge. Its O are matched to the perfect film's by the least movement, which also names any vacant site, and a distance from the defect is from the nearest of that site and its H. r²SCAN and LAK are meta-GGAs, and HSE06 is a screened hybrid. A quadrupole coupling, as NMR sees it, is C_Q = eQV_zz/h, where V_zz is the largest principal value in size of the electric field gradient at the nucleus, with the atoms at rest and no spin. η is that tensor's asymmetry, from 0 to 1, and near 1 the sign of C_Q means little. Q is 2.85783 for ²H, −25.58 for ¹⁷O, 772 for ¹¹⁵In, 107 for ⁷¹Ga and 122 for ⁶⁷Zn, in mb (Pyykkö, Mol. Phys. 116, 1328, 2018), the last good to 8%. The cores are frozen, so their polarisation is left out. The atoms described are any H, any hydroxyl's O, the nearest metal to any H on metal and, where electrons are trapped, the nearby metal or pair of metals whose spheres gain most s electrons in r²SCAN. Beside an H, those must also match the metals that hold the electrons in our DFT code. If that leaves no O or no metal, the most changed one is added, which is that within 4 Å whose 1s level the defect moves most, up or down. In, Ga and Zn count as bonded to O within 2.65, 2.35 and 2.5 Å, and to H within 2.45, 2.2 and 2.25, and H to O within 1.3. Against PySCF's r²SCAN with all electrons in 11 small molecules, the gradients at In, Ga and Zn were on average 10 to 12% too small with the usual potentials, and 2 to 4% with semicore ones, which free the next s and p shells. With either they were about 4% too small at O, and 3% too large at H. In four cells of amorphous InGaZnO₄, semicore potentials raised In's by 10%, Ga's by 9% and Zn's by 4%. No value here is corrected for that. In five defects' cells with the usual potentials, a cutoff of 600 eV or four k-points moved an element's in r²SCAN by under 1% on average. No larger cell was tried, and no second code has repeated a film. Against seven measured couplings of Zn, Ga and O in crystalline oxides and hydroxides, r²SCAN's median miss was 20%, which misses our bar of 15%, LAK's 20% and HSE06's 18%. r²SCAN's were 20 to 26% too small at three Ga, 43% at the one Zn, and up to 17% too large at three O. With semicore potentials, which we tried afterwards, its median miss was 18%. We found none at In or H, or in a film. Sites with no such form, which can be most of them, give no value. Two sites that lead to one form count once, and a quantity is over those that have it in all its methods. The methods share their atoms, so they can agree on a difference that is only the sample's scatter."], "members": [{"member": "In:Ga:Zn = 3:1:1, cooled at 10 K/ps", "note": "Over 31 values, with a standard error of about 0.27. In 9, the form is shallow in r²SCAN, and may ionise in a larger cell. In 1, the form lies over another that a wider search found at its site. In 5, the form leaves a lasting rearrangement of the film. In 1, the form relaxes to another structure in HSE06.", "r²SCAN": 3.59, "LAK": 3.35, "HSE06": 3.76}, {"member": "In:Ga:Zn = 3:2:1, cooled at 10 K/ps", "note": "Over 32 values, with a standard error of about 0.21. In 3, the form relaxes to another structure in HSE06. In 5, the form is shallow in r²SCAN, and may ionise in a larger cell. In 2, the form leaves a lasting rearrangement of the film.", "r²SCAN": 4.1, "LAK": 3.86, "HSE06": 4.27}], "agreement": {"margin": 0.38, "all methods": {"on_each_member's_sign": {"agree": 2, "disagree": 0}, "on_each_pair's_order": {"agree": 1, "disagree": 0}}, "LAK against r²SCAN": {"on_each_member's_sign": {"agree": 2, "disagree": 0}, "on_each_pair's_order": {"agree": 1, "disagree": 0}, "mean_difference": -0.24, "mean_absolute_difference_as_percent_of_the_mean_size": 6.2, "mean_absolute_difference_in_changes_between_members_as_percent_of_their_mean_size": 0.0}, "HSE06 against r²SCAN": {"on_each_member's_sign": {"agree": 2, "disagree": 0}, "on_each_pair's_order": {"agree": 1, "disagree": 0}, "mean_difference": 0.17, "mean_absolute_difference_as_percent_of_the_mean_size": 4.4, "mean_absolute_difference_in_changes_between_members_as_percent_of_their_mean_size": 0.0}}}, {"quantity": "the mean over a film of the size of ⁶⁷Zn's C_Q at the most changed metal within 4 Å at charge +2, in MHz", "methods_and_checks": ["Plane-wave PAW DFT in VASP 6.6.1, with the potentials In_d, Ga_d_GW, Zn, O and H, at 450 eV, in a periodic amorphous cell of about 72 metal atoms, made self-consistent at the one k-point (¼, ¼, ¼). Each run begins with a rough one in PBEsol, which in a charged cell gives a BRMIX warning, as it starts from neutral atoms. Every run is a single point at a structure that r²SCAN relaxed in our DFT code, in a cell that a learned potential had quenched. A defect's structure is a minimum from a search about one site. It needn't be the lowest there, nor its charge the stable one. The cell has one defect for about 100 O, and a uniform background cancels any charge. Its O are matched to the perfect film's by the least movement, which also names any vacant site, and a distance from the defect is from the nearest of that site and its H. r²SCAN and LAK are meta-GGAs, and HSE06 is a screened hybrid. A quadrupole coupling, as NMR sees it, is C_Q = eQV_zz/h, where V_zz is the largest principal value in size of the electric field gradient at the nucleus, with the atoms at rest and no spin. η is that tensor's asymmetry, from 0 to 1, and near 1 the sign of C_Q means little. Q is 2.85783 for ²H, −25.58 for ¹⁷O, 772 for ¹¹⁵In, 107 for ⁷¹Ga and 122 for ⁶⁷Zn, in mb (Pyykkö, Mol. Phys. 116, 1328, 2018), the last good to 8%. The cores are frozen, so their polarisation is left out. The atoms described are any H, any hydroxyl's O, the nearest metal to any H on metal and, where electrons are trapped, the nearby metal or pair of metals whose spheres gain most s electrons in r²SCAN. Beside an H, those must also match the metals that hold the electrons in our DFT code. If that leaves no O or no metal, the most changed one is added, which is that within 4 Å whose 1s level the defect moves most, up or down. In, Ga and Zn count as bonded to O within 2.65, 2.35 and 2.5 Å, and to H within 2.45, 2.2 and 2.25, and H to O within 1.3. Against PySCF's r²SCAN with all electrons in 11 small molecules, the gradients at In, Ga and Zn were on average 10 to 12% too small with the usual potentials, and 2 to 4% with semicore ones, which free the next s and p shells. With either they were about 4% too small at O, and 3% too large at H. In four cells of amorphous InGaZnO₄, semicore potentials raised In's by 10%, Ga's by 9% and Zn's by 4%. No value here is corrected for that. In five defects' cells with the usual potentials, a cutoff of 600 eV or four k-points moved an element's in r²SCAN by under 1% on average. No larger cell was tried, and no second code has repeated a film. Against seven measured couplings of Zn, Ga and O in crystalline oxides and hydroxides, r²SCAN's median miss was 20%, which misses our bar of 15%, LAK's 20% and HSE06's 18%. r²SCAN's were 20 to 26% too small at three Ga, 43% at the one Zn, and up to 17% too large at three O. With semicore potentials, which we tried afterwards, its median miss was 18%. We found none at In or H, or in a film. Sites with no such form, which can be most of them, give no value. Two sites that lead to one form count once, and a quantity is over those that have it in all its methods. The methods share their atoms, so they can agree on a difference that is only the sample's scatter."], "members": [{"member": "In:Ga:Zn = 3:1:1, cooled at 10 K/ps", "note": "Over 8 values, with a standard error of about 3.7. In 2, the form leaves a lasting rearrangement of the film.", "r²SCAN": 41.4, "LAK": 42.1, "HSE06": 42.2}, {"member": "In:Ga:Zn = 3:2:1, cooled at 10 K/ps", "note": "Over 9 values, with a standard error of about 3.9. In 5, the form leaves a lasting rearrangement of the film. In 2, the form lies over another that a wider search found at its site.", "r²SCAN": 39.6, "LAK": 40.3, "HSE06": 40.1}], "agreement": {"margin": 5.6, "all methods": {"on_each_member's_sign": {"agree": 2, "disagree": 0}, "on_each_pair's_order": {"agree": 0, "disagree": 0, "too_close_to_tell": 1}}, "LAK against r²SCAN": {"on_each_member's_sign": {"agree": 2, "disagree": 0}, "on_each_pair's_order": {"agree": 0, "disagree": 0, "too_close_to_tell": 1}, "mean_difference": 0.7, "mean_absolute_difference_as_percent_of_the_mean_size": 1.7, "mean_absolute_difference_in_changes_between_members_as_percent_of_their_mean_size": null}, "HSE06 against r²SCAN": {"on_each_member's_sign": {"agree": 2, "disagree": 0}, "on_each_pair's_order": {"agree": 0, "disagree": 0, "too_close_to_tell": 1}, "mean_difference": 0.65, "mean_absolute_difference_as_percent_of_the_mean_size": 1.6, "mean_absolute_difference_in_changes_between_members_as_percent_of_their_mean_size": null}}}, {"quantity": "the mean over a film of the size of ⁷¹Ga's C_Q at a metal with a share of the trapped electrons at charge 0, in MHz", "methods_and_checks": ["Plane-wave PAW DFT in VASP 6.6.1, with the potentials In_d, Ga_d_GW, Zn, O and H, at 450 eV, in a periodic amorphous cell of about 72 metal atoms, made self-consistent at the one k-point (¼, ¼, ¼). Each run begins with a rough one in PBEsol, which in a charged cell gives a BRMIX warning, as it starts from neutral atoms. Every run is a single point at a structure that r²SCAN relaxed in our DFT code, in a cell that a learned potential had quenched. A defect's structure is a minimum from a search about one site. It needn't be the lowest there, nor its charge the stable one. The cell has one defect for about 100 O, and a uniform background cancels any charge. Its O are matched to the perfect film's by the least movement, which also names any vacant site, and a distance from the defect is from the nearest of that site and its H. r²SCAN and LAK are meta-GGAs, and HSE06 is a screened hybrid. A quadrupole coupling, as NMR sees it, is C_Q = eQV_zz/h, where V_zz is the largest principal value in size of the electric field gradient at the nucleus, with the atoms at rest and no spin. η is that tensor's asymmetry, from 0 to 1, and near 1 the sign of C_Q means little. Q is 2.85783 for ²H, −25.58 for ¹⁷O, 772 for ¹¹⁵In, 107 for ⁷¹Ga and 122 for ⁶⁷Zn, in mb (Pyykkö, Mol. Phys. 116, 1328, 2018), the last good to 8%. The cores are frozen, so their polarisation is left out. The atoms described are any H, any hydroxyl's O, the nearest metal to any H on metal and, where electrons are trapped, the nearby metal or pair of metals whose spheres gain most s electrons in r²SCAN. Beside an H, those must also match the metals that hold the electrons in our DFT code. If that leaves no O or no metal, the most changed one is added, which is that within 4 Å whose 1s level the defect moves most, up or down. In, Ga and Zn count as bonded to O within 2.65, 2.35 and 2.5 Å, and to H within 2.45, 2.2 and 2.25, and H to O within 1.3. Against PySCF's r²SCAN with all electrons in 11 small molecules, the gradients at In, Ga and Zn were on average 10 to 12% too small with the usual potentials, and 2 to 4% with semicore ones, which free the next s and p shells. With either they were about 4% too small at O, and 3% too large at H. In four cells of amorphous InGaZnO₄, semicore potentials raised In's by 10%, Ga's by 9% and Zn's by 4%. No value here is corrected for that. In five defects' cells with the usual potentials, a cutoff of 600 eV or four k-points moved an element's in r²SCAN by under 1% on average. No larger cell was tried, and no second code has repeated a film. Against seven measured couplings of Zn, Ga and O in crystalline oxides and hydroxides, r²SCAN's median miss was 20%, which misses our bar of 15%, LAK's 20% and HSE06's 18%. r²SCAN's were 20 to 26% too small at three Ga, 43% at the one Zn, and up to 17% too large at three O. With semicore potentials, which we tried afterwards, its median miss was 18%. We found none at In or H, or in a film. Sites with no such form, which can be most of them, give no value. Two sites that lead to one form count once, and a quantity is over those that have it in all its methods. The methods share their atoms, so they can agree on a difference that is only the sample's scatter."], "members": [{"member": "In:Ga:Zn = 3:1:1, cooled at 10 K/ps", "note": "Over 10 values, with a standard error of about 1.3. In 3, the form is shallow in r²SCAN, and may ionise in a larger cell. In 1, the form lies over another that a wider search found at its site. In 1, the form leaves a lasting rearrangement of the film.", "r²SCAN": 15.3, "LAK": 16.0, "HSE06": 15.9}, {"member": "In:Ga:Zn = 3:2:1, cooled at 10 K/ps", "note": "Over 19 values, with a standard error of about 1.0. In 2, the form relaxes to another structure in HSE06. In 2, the form leaves a lasting rearrangement of the film.", "r²SCAN": 18.2, "LAK": 19.2, "HSE06": 19.1}], "agreement": {"margin": 1.8, "all methods": {"on_each_member's_sign": {"agree": 2, "disagree": 0}, "on_each_pair's_order": {"agree": 1, "disagree": 0}}, "LAK against r²SCAN": {"on_each_member's_sign": {"agree": 2, "disagree": 0}, "on_each_pair's_order": {"agree": 1, "disagree": 0}, "mean_difference": 0.85, "mean_absolute_difference_as_percent_of_the_mean_size": 5.1, "mean_absolute_difference_in_changes_between_members_as_percent_of_their_mean_size": 10.3}, "HSE06 against r²SCAN": {"on_each_member's_sign": {"agree": 2, "disagree": 0}, "on_each_pair's_order": {"agree": 1, "disagree": 0}, "mean_difference": 0.75, "mean_absolute_difference_as_percent_of_the_mean_size": 4.5, "mean_absolute_difference_in_changes_between_members_as_percent_of_their_mean_size": 10.3}}}]}